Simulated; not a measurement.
{"formula": "C7H14MnO12", "space_group": "P-1", "property": "electric field gradients and quadrupole couplings", "method": {"name": "r²SCAN+U+rVV10 (U = 1.7 eV on Mn)", "program": "dft", "known_error": "In our tests on 74 crystals, none a known magnet or with a U, 83 quadrupole couplings lay typically 10% from the measured ones, but small ones can be far off, and in four salts with nearly degenerate d orbitals Fe's Mössbauer splittings were mostly 1.6 to 3 times too large."}, "notes": ["The gradients are for atoms at rest. Vzz is the tensor's principal value of largest size. A coupling is the size of eQVzz/h, for the isotope's tabulated quadrupole moment Q (Stone, IAEA, INDC(NDS)-0833, 2021). A site's number counts its element's sites in the structure's order.", "The gradients are those of the magnetic state, whose order, uneven filling of the orbitals or slight distortion can give a site a gradient or an asymmetry that the structure's symmetry forbids. Where it makes a site's atoms differ, the largest is given. An NQR line leaves out the hyperfine field of that order, which would split it.", "Our tests had no ²H. Where water or a CH₃, NH₃ or NH₄ group turns, a measured coupling is an average, and can be far smaller.", "The remaining notes are on the crystal's structure and ground state.", "In our tests on oxides of divalent Mn or Ni, the gap in r²SCAN with a U was mostly too narrow, by up to 1.8 eV.", "r²SCAN+U+rVV10 can choose the wrong magnetic order, or give one to a crystal that really has none."], "caution": "Some of these results are doubtful; see the notes after them.", "structure": {"cell": {"a": 7.249, "b": 9.976, "c": 10.147, "alpha": 61.63, "beta": 76.85, "gamma": 69.09}, "sites": [["Mn", "2i", 0.1811, 0.2403, 0.132], ["H", "2i", -0.0082, 0.8358, 0.2084], ["H", "2i", 0.0234, 0.9619, 0.6694], ["H", "2i", 0.0694, 0.8337, 0.6113], ["H", "2i", 0.1389, 0.8601, 0.9667], ["H", "2i", 0.2657, 0.9935, 0.0465], ["H", "2i", 0.2821, 0.5494, 0.6273], ["H", "2i", 0.2668, 0.7057, 0.7947], ["H", "2i", 0.3606, 0.8388, 0.9483], ["H", "2i", 0.3582, 0.1681, 0.3947], ["H", "2i", 0.4021, 0.9235, 0.18], ["H", "2i", 0.4091, 0.4375, 0.9133], ["H", "2i", 0.4058, 0.3077, 0.8679], ["H", "2i", 0.4728, 0.0369, 0.3389], ["H", "2i", 0.4854, 0.6893, 0.7932], ["C", "2i", 0.06, 0.58, 0.1485], ["C", "2i", 0.078, 0.7248, 0.2901], ["C", "2i", 0.1279, 0.7187, 0.4222], ["C", "2i", 0.126, 0.5897, 0.2731], ["C", "2i", 0.2368, 0.5644, 0.5254], ["C", "2i", 0.2778, 0.4358, 0.4987], ["C", "2i", 0.3808, 0.267, 0.6039], ["O", "2i", 0.0037, 0.7102, 0.0362], ["O", "2i", 0.0542, 0.8462, 0.705], ["O", "2i", 0.0759, 0.839, 0.4471], ["O", "2i", 0.0579, 0.4465, 0.1704], ["O", "2i", 0.2336, 0.9213, 0.9313], ["O", "2i", 0.2233, 0.4465, 0.3749], ["O", "2i", 0.299, 0.0178, 0.1202], ["O", "2i", 0.388, 0.1486, 0.3048], ["O", "2i", 0.3933, 0.6262, 0.8304], ["O", "2i", 0.4064, 0.3255, 0.9547], ["O", "2i", 0.4006, 0.16, 0.566], ["O", "2i", 0.4361, 0.2507, 0.7205]], "relaxed_in": "r²SCAN+U+rVV10 (U = 1.7 eV on Mn)", "starting_structure": "a measured one from the Crystallography Open Database"}, "values": {"sites": {"Mn": {"Vzz_1e21_V_per_m2": -0.98, "asymmetry": 0.53, "Vzz_axis": "at 28° to its shortest bond (to O)", "isotope": "55Mn", "quadrupole_coupling_size_MHz": 7.82, "highest_NQR_line_MHz": 2.23}, "H1": {"Vzz_1e21_V_per_m2": 2.74, "asymmetry": 0.05, "isotope": "2H", "quadrupole_coupling_size_MHz": 0.189, "highest_NQR_line_MHz": 0.144}, "H2": {"Vzz_1e21_V_per_m2": 3.26, "asymmetry": 0.12, "isotope": "2H", "quadrupole_coupling_size_MHz": 0.225, "highest_NQR_line_MHz": 0.176}, "H3": {"Vzz_1e21_V_per_m2": 2.88, "asymmetry": 0.14, "isotope": "2H", "quadrupole_coupling_size_MHz": 0.199, "highest_NQR_line_MHz": 0.156}, "H4": {"Vzz_1e21_V_per_m2": 3.68, "asymmetry": 0.12, "isotope": "2H", "quadrupole_coupling_size_MHz": 0.254, "highest_NQR_line_MHz": 0.198}, "H5": {"Vzz_1e21_V_per_m2": 3.14, "asymmetry": 0.15, "isotope": "2H", "quadrupole_coupling_size_MHz": 0.217, "highest_NQR_line_MHz": 0.171}, "H6": {"Vzz_1e21_V_per_m2": 2.83, "asymmetry": 0.05, "isotope": "2H", "quadrupole_coupling_size_MHz": 0.196, "highest_NQR_line_MHz": 0.149}, "H7": {"Vzz_1e21_V_per_m2": 3.42, "asymmetry": 0.14, "isotope": "2H", "quadrupole_coupling_size_MHz": 0.236, "highest_NQR_line_MHz": 0.186}, "H8": {"Vzz_1e21_V_per_m2": 3.74, "asymmetry": 0.12, "isotope": "2H", "quadrupole_coupling_size_MHz": 0.259, "highest_NQR_line_MHz": 0.202}, "H9": {"Vzz_1e21_V_per_m2": 3.34, "asymmetry": 0.12, "isotope": "2H", "quadrupole_coupling_size_MHz": 0.231, "highest_NQR_line_MHz": 0.18}, "H10": {"Vzz_1e21_V_per_m2": 3.11, "asymmetry": 0.17, "isotope": "2H", "quadrupole_coupling_size_MHz": 0.215, "highest_NQR_line_MHz": 0.17}, "H11": {"Vzz_1e21_V_per_m2": 2.81, "asymmetry": 0.12, "isotope": "2H", "quadrupole_coupling_size_MHz": 0.194, "highest_NQR_line_MHz": 0.151}, "H12": {"Vzz_1e21_V_per_m2": 3.49, "asymmetry": 0.11, "isotope": "2H", "quadrupole_coupling_size_MHz": 0.241, "highest_NQR_line_MHz": 0.187}, "H13": {"Vzz_1e21_V_per_m2": 3.02, "asymmetry": 0.15, "isotope": "2H", "quadrupole_coupling_size_MHz": 0.209, "highest_NQR_line_MHz": 0.165}, "H14": {"Vzz_1e21_V_per_m2": 3.81, "asymmetry": 0.12, "isotope": "2H", "quadrupole_coupling_size_MHz": 0.263, "highest_NQR_line_MHz": 0.205}, "C1": {"Vzz_1e21_V_per_m2": 3.26, "asymmetry": 0.13}, "C2": {"Vzz_1e21_V_per_m2": 2.82, "asymmetry": 0.25}, "C3": {"Vzz_1e21_V_per_m2": 4.09, "asymmetry": 0.42}, "C4": {"Vzz_1e21_V_per_m2": -3.91, "asymmetry": 0.22}, "C5": {"Vzz_1e21_V_per_m2": 2.52, "asymmetry": 0.16}, "C6": {"Vzz_1e21_V_per_m2": -4.0, "asymmetry": 0.17}, "C7": {"Vzz_1e21_V_per_m2": 3.17, "asymmetry": 0.03}, "O1": {"Vzz_1e21_V_per_m2": -11.8, "asymmetry": 0.69, "isotope": "17O", "quadrupole_coupling_size_MHz": 7.32, "highest_NQR_line_MHz": 2.04}, "O2": {"Vzz_1e21_V_per_m2": -11.4, "asymmetry": 0.82, "isotope": "17O", "quadrupole_coupling_size_MHz": 7.03, "highest_NQR_line_MHz": 1.91}, "O3": {"Vzz_1e21_V_per_m2": -14.0, "asymmetry": 0.42, "isotope": "17O", "quadrupole_coupling_size_MHz": 8.64, "highest_NQR_line_MHz": 2.51}, "O4": {"Vzz_1e21_V_per_m2": -14.5, "asymmetry": 0.47, "isotope": "17O", "quadrupole_coupling_size_MHz": 8.96, "highest_NQR_line_MHz": 2.58}, "O5": {"Vzz_1e21_V_per_m2": -13.8, "asymmetry": 0.8, "isotope": "17O", "quadrupole_coupling_size_MHz": 8.57, "highest_NQR_line_MHz": 2.34}, "O6": {"Vzz_1e21_V_per_m2": 14.6, "asymmetry": 0.05, "isotope": "17O", "quadrupole_coupling_size_MHz": 9.02, "highest_NQR_line_MHz": 2.7}, "O7": {"Vzz_1e21_V_per_m2": -13.5, "asymmetry": 0.66, "isotope": "17O", "quadrupole_coupling_size_MHz": 8.36, "highest_NQR_line_MHz": 2.34}, "O8": {"Vzz_1e21_V_per_m2": -12.7, "asymmetry": 0.72, "isotope": "17O", "quadrupole_coupling_size_MHz": 7.88, "highest_NQR_line_MHz": 2.18}, "O9": {"Vzz_1e21_V_per_m2": -14.3, "asymmetry": 0.69, "isotope": "17O", "quadrupole_coupling_size_MHz": 8.87, "highest_NQR_line_MHz": 2.47}, "O10": {"Vzz_1e21_V_per_m2": -11.9, "asymmetry": 0.81, "isotope": "17O", "quadrupole_coupling_size_MHz": 7.38, "highest_NQR_line_MHz": 2.01}, "O11": {"Vzz_1e21_V_per_m2": -12.4, "asymmetry": 0.54, "isotope": "17O", "quadrupole_coupling_size_MHz": 7.69, "highest_NQR_line_MHz": 2.19}, "O12": {"Vzz_1e21_V_per_m2": -12.3, "asymmetry": 0.66, "isotope": "17O", "quadrupole_coupling_size_MHz": 7.63, "highest_NQR_line_MHz": 2.14}}}, "ground_state": {"method": "r²SCAN+U+rVV10", "program": "dft", "energy_above_hull_meV_per_atom": 110, "magnetic_order": "antiferromagnetic"}, "notes_on_the_results": {"notes": ["By Löwdin's projections, Mn's d orbitals hold 5.19 electrons, and dxy + dx²−y² − (dxz + dyz)/2 − dz² is 0.00, with z along the axis of Vzz. These counts move charge from anions to cations, so they compare only between sites with like neighbours, and to about 0.03 electron. A positive imbalance makes Vzz more positive, but uneven p orbitals, which aren't counted, often outweigh it.", "Where the asymmetry is near 1, Vzz's sign and axis say little.", "The remaining notes are on the crystal's structure and ground state.", "Its volume ends 5% smaller than in the measured structure from which it began. The calculation leaves out thermal and zero-point expansion."]}, "run_times": {"this_property": ["r²SCAN+U+rVV10 single point with electric field gradients (68 atoms, 80 k-points, spin-polarised): 2.6 min on 16 vCPUs (AMD EPYC).", "r²SCAN+U+rVV10 single point (68 atoms, 80 k-points, spin-polarised): 5.1 min on 16 vCPUs (Intel Xeon).", "Together these used 2.1 vCPU-hours."]}}